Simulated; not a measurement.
{"formula": "In2Se3", "space_group": "Imm2", "property": "point defect", "of": {"defect": "Mg on In's site"}, "method": {"name": "HSE06 supercell at one k-point, with the atoms held where r²SCAN+rVV10 left them after a search in PBEsol, and corrected for its size", "program": "VASP 6.6.1, with our DFT code for the band gap and the permittivities, and pydefect 0.10.1 for the correction", "known_error": "Only two deep acceptors' levels were checked, which were 0.06 and 0.13 eV deeper than measured; it binds localised holes less deeply than our study in r²SCAN, by up to 2 eV in the widest gaps."}, "notes": ["Charges from +1 to −1 were calculated, in a supercell of 50 atoms whose images lie 12.3 Å apart. There, at one mean-value k-point, away from Γ, VASP relaxed eight defect structures with PBEsol, and then, with r²SCAN+rVV10, the best at each charge that the defect held. A relaxation stops, often at its first step in the second functional, once it is predicted to gain under 4 meV more in the first or 8 meV in the second, and that gain is counted. One that runs out of steps may have up to 50 meV left. The size correction (after Kumagai and Oba) uses a static permittivity of 9.5 to 16.2 by axis.", "Only the nearest neighbours are listed, so longer bonds may be left out."], "caution": "The crystal's structure or ground state is in some doubt; see the notes after the results.", "values": {"host_band_gap_eV": 1.13, "stable_charges": [0, -1], "further_charges_may_be_stable": true, "transition_levels": [{"charges": "0/-1", "above_valence_band_eV": 0.36, "below_conduction_band_eV": 0.78}]}, "structure": {"cell": {"a": 4.084, "b": 12.31, "c": 5.777}, "sites": [["In", "4d", 0, 0.1584, 0], ["Se", "2a", 0, 0, 0.2767], ["Se", "4d", 0, 0.3473, 0.2102]], "relaxed_in": "r²SCAN+rVV10", "starting_structure": "a guess, made by putting other elements into another crystal's structure, and relaxing or resizing it with learned potentials"}, "ground_state": {"method": "r²SCAN+rVV10", "program": "our DFT code", "energy_above_hull_meV_per_atom": 14, "magnetic_order": "none"}, "notes_on_the_results": {"notes": ["VASP then ran HSE06 on three of the defect's structures and on the perfect cell, with the atoms held. Those are the states that were stable in r²SCAN or might become so, and the hybrid hasn't tested any other charge. The valence-band top is the perfect cell's highest level, moved by r²SCAN's step from its k-point to the true top, and the gap of 1.1 eV is HSE06's by our DFT code.", "As the Fermi level rises through the gap, the defect's charge goes from 0 to −1. (0/−1) lies 0.36 eV above the valence-band top and 0.78 eV below the conduction-band bottom. No positive state was found to be stable in the gap (but no starting structure put a second hole into the first one's distortion).", "Counting from the valence-band top, the study from r²SCAN+rVV10's energies, in the same gap, has (0/−1) at 0.52 eV. That study's energy at a charge of 0 isn't plain r²SCAN's, whose self-interaction tends to spread a carrier. The trapped hole's energy is taken from its orbital, as calculated in the same structure without that carrier.", "At a charge of −1, it has 4 Se at 2.48 to 2.61 Å, where In had 4 Se at 2.52 to 2.64 Å. At a charge of 0, with one unpaired electron and 54% of the atoms' spin on one Se, it has 4 Se at 2.56 to 2.59 Å, where In had 4 Se at 2.52 to 2.64 Å.", "With self-interaction taken out, the study in r²SCAN traps a hole 0.52 eV from the valence-band top, at a charge of 0. Methods can differ by half an eV or more on such a carrier, even on one structure.", "The remaining notes are on the crystal's structure and ground state.", "The crystal lies 14 meV per atom above another structure of this formula, one built by analogy with a form of In₂S₃, in space group I4_1/amd.", "Another structure of this formula, a measured one (COD 2106380) in space group P6_1, lies 10 meV per atom below the crystal.", "At its size, the gap in r²SCAN+rVV10 is typically 20 to 40% too narrow, by our tests, and can be under half the real one."]}, "run_times": {"this_property": ["Our DFT code, r²SCAN single point, 2 runs (5 atoms): 4 s (64 k-points) and 12 s (243 k-points) on 4 vCPUs.", "Our DFT code, r²SCAN single point with band energies, 2 runs (5 atoms, 144 k-points): 8 s (bands at 8 k-points) and 21 s (bands at 163 k-points) on 4 vCPUs.", "Our DFT code, HSE06 single point with band energies (5 atoms, 135 k-points, bands at 1 k-point): 65 s on 16 vCPUs (Intel Xeon).", "Our DFT code, r²SCAN single point with band energies (5 atoms, 135 k-points, bands at 4 k-points): 9 s on 4 vCPUs (Intel Xeon).", "Our DFT code, r²SCAN DFPT Γ-point phonons, permittivity and Born charges with their ground state (5 atoms, 243 k-points, further k-points of its own for the field's response): 67 s on 16 vCPUs (Intel Xeon).", "pydefect, finite-size charge corrections, 12 runs: 2 to 3 s each on 4 vCPUs, summing to 29 s.", "Its runs, timed or not, include those on the perfect crystal, and the semilocal search for the defect's structures."]}}